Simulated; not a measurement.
{"material": "amorphous Si₇₈B₂₂ oxide", "family": "silicate glasses and oxynitrides", "design": {"base": "Si", "second": "B", "second_percent": 22, "third": null, "third_percent": 0, "fourth": null, "fourth_percent": 0, "nitrogen": 0}, "nominal_atomic_percent": {"B": 7.61, "O": 65.4, "Si": 26.99}, "method": "One cell of this glass, which learned potentials quenched from the melt and DFT then relaxed. One cell's values scatter about the glass's. Springs kept the hot anions from pairing. So fast a quench leaves more disorder than a real glass has, and the composition may really crystallise or unmix. VASP then calculated the cells in r²SCAN+rVV10 at one k-point, without spin. A cell counts as relaxed if no force is over 0.15 eV/Å. A learned potential proposes how the ions follow a strain or a field, and directions in which it slides are pinned. That can leave one cell's modulus a fifth too high. The moduli are Voigt's averages, an upper bound. Neighbours are counted within 1.32 times the cation's usual distance to its three nearest anions, and their means are over the cations. The mean bond length averages each kind of bond's median. The formation energy is from the elements' crystals and molecules, whose runs had their own cutoff and k-meshes, with no correction. The electrons' responses are plain r²SCAN's. The spectrum is of independent electrons on a finer mesh, with the empty bands raised by HSE06's shift. Tauc's line is fitted where α is 30,000 to 200,000 per cm, and no gap is given where it ends well below the cells' lowest transitions. The index is at 633 nm, from ε∞ in a finite field, with that spectrum's dispersion.", "check_against_measurements": {"summary": "Against measurements on dense films and bulk glasses of oxides and oxynitrides, this method's mean error, and its root-mean-square error in a change, were: density 1% low and 5% (45 cases); Young's modulus 18% low and 21% (29 cases); index 1% high and 3% (34 cases); dielectric constant κ 3% low and 37% (76 cases); Tauc gap 13% low and 23% (31 cases, and 1 with no value). Over amorphous materials of all sorts, they were 1% high and 2% for 50 bond lengths, and 1% high and 13% for 53 coordination numbers. No formation energy or thermal conductivity was compared.", "properties": {"density": {"bar": "met", "least_change_taken_as_resolved": "12%"}, "Young's modulus": {"bar": "missed, with an error in a change of 21% (23% among films), against a bar of 11% and 64% for predicting no change", "least_change_taken_as_resolved": "26%"}, "refractive index": {"bar": "missed, with an error in a change of 4.1% among films, against a bar of 3.5% and 19% for predicting no change", "least_change_taken_as_resolved": "7%"}, "dielectric constant κ": {"bar": "missed, with an error in a change of 37% (45% among films), against a bar of 15% and 90% for predicting no change", "least_change_taken_as_resolved": "57%"}, "Tauc gap": {"bar": "missed, with an error in a change of 23%, against a bar of 9% and 39% for predicting no change", "least_change_taken_as_resolved": "26%"}, "mean bond length": {"bar": "missed, with an error in a change of 2.7% among films, against a bar of 2% and 22% for predicting no change", "least_change_taken_as_resolved": "4%"}, "mean coordination number": {"bar": "missed, with an error in a change of 13% (15% among films), against a bar of 10% and 69% for predicting no change", "least_change_taken_as_resolved": "17%"}}}, "atoms_in_the_cell": {"B": 8, "O": 68, "Si": 28}, "density_g_per_cm3": 2.296, "youngs_modulus_gpa": 61.736, "mean_coordination": 3.778, "mean_bond_length_angstrom": 1.577, "formation_energy_ev_per_atom": -2.857, "bulk_modulus_gpa": 33.997, "shear_modulus_gpa": 25.781, "failures": [], "structure_from_the_learned_potential": {"cubic_cell_side_angstrom": 11.286, "positions_angstrom": {"B": [[11.019, 0.988, 3.523], [6.221, 8.678, 9.298], [0.601, 4.8, 2.573], [11.04, 9.988, 7.306], [4.108, 2.111, 4.193], [3.977, 9.632, 9.755], [9.663, 10.12, 11.214], [5.885, 0.493, 3.788]], "O": [[0.285, 9.804, 8.554], [0.949, 3.789, 1.723], [9.024, 11.074, 10.48], [6.909, 9.715, 9.776], [6.913, 7.657, 8.727], [0.46, 11.162, 3.192], [3.942, 4.039, 10.435], [9.971, 10.813, 7.164], [9.368, 2.814, 9.06], [8.112, 0.611, 5.614], [1.542, 5.82, 2.595], [3.332, 5.666, 5.662], [10.784, 10.515, 0.63], [9.429, 7.415, 2.238], [9.234, 8.254, 4.751], [2.115, 0.402, 7.725], [0.202, 2.3, 7.675], [10.764, 1.866, 2.518], [8.449, 3.574, 0.168], [1.776, 1.324, 1.248], [5.629, 5.772, 9.803], [7.098, 7.173, 5.73], [5.393, 1.64, 4.303], [4.84, 8.634, 9.404], [3.846, 5.988, 0.735], [10.456, 4.76, 7.36], [1.118, 0.676, 9.82], [4.398, 0.907, 1.26], [3.211, 7.789, 2.367], [0.092, 6.727, 8.739], [7.27, 8.801, 3.023], [3.8, 3.286, 4.793], [7.021, 0.355, 2.993], [2.664, 9.529, 9.405], [8.54, 5.151, 5.038], [0.395, 6.785, 6.052], [2.886, 5.377, 8.238], [4.084, 5.362, 3.195], [2.839, 10.347, 2.415], [6.558, 0.764, 10.767], [2.264, 2.952, 8.976], [8.31, 6.261, 0.233], [4.326, 10.751, 10.427], [0.347, 9.384, 6.246], [5.906, 10.053, 1.161], [3.135, 1.477, 3.481], [9.167, 8.834, 0.01], [10.691, 4.769, 3.323], [9.58, 9.93, 2.799], [9.362, 7.271, 7.15], [6.152, 4.695, 0.766], [2.543, 7.793, 6.951], [0.752, 8.821, 2.229], [5.267, 10.523, 3.823], [1.572, 5.228, 10.397], [9.2, 2.71, 6.497], [7.824, 9.48, 6.666], [5.872, 4.906, 5.07], [10.954, 6.926, 0.09], [10.876, 2.428, 11.252], [10.348, 4.791, 10.187], [7.691, 0.357, 8.249], [8.17, 4.848, 2.448], [1.995, 8.569, 4.502], [7.049, 5.269, 7.442], [10.541, 1.144, 4.773], [8.739, 2.837, 3.971], [4.908, 6.716, 7.413]], "Si": [[1.603, 10.649, 8.947], [3.376, 6.407, 7.097], [6.413, 10.111, 2.688], [6.131, 6.283, 8.36], [9.469, 7.348, 0.612], [3.003, 0.648, 2.095], [4.909, 5.145, 11.118], [9.753, 3.349, 10.535], [8.385, 8.062, 6.118], [7.761, 4.856, 0.892], [2.665, 4.408, 9.509], [10.708, 6.36, 7.294], [4.298, 4.816, 4.694], [0.477, 2.295, 1.312], [9.117, 1.825, 5.167], [9.106, 4.403, 3.682], [5.33, 0.017, 0.27], [3.12, 6.184, 2.191], [11.063, 10.097, 2.172], [8.383, 10.975, 6.932], [2.222, 8.923, 2.933], [1.415, 1.681, 8.533], [8.864, 8.557, 3.227], [7.148, 5.552, 5.805], [7.557, 11.175, 9.801], [0.147, 5.957, 10.164], [10.142, 3.197, 7.678], [1.331, 8.134, 5.91]]}}, "structure_relaxed_by_dft": {"cubic_cell_side_angstrom": 11.236, "positions_angstrom": {"B": [[10.969, 0.978, 3.501], [6.203, 8.643, 9.284], [0.6, 4.787, 2.565], [10.963, 9.947, 7.28], [4.083, 2.1, 4.203], [3.95, 9.581, 9.739], [9.636, 10.09, 11.148], [5.878, 0.503, 3.784]], "O": [[0.238, 9.749, 8.54], [0.942, 3.779, 1.708], [8.992, 11.056, 10.43], [6.881, 9.701, 9.736], [6.906, 7.625, 8.713], [0.482, 11.109, 3.181], [3.934, 3.99, 10.391], [9.904, 10.782, 7.123], [9.281, 2.8, 9.011], [8.038, 0.598, 5.557], [1.54, 5.806, 2.59], [3.322, 5.675, 5.625], [10.767, 10.464, 0.609], [9.401, 7.381, 2.221], [9.2, 8.225, 4.736], [2.076, 0.354, 7.678], [0.178, 2.27, 7.648], [10.707, 1.845, 2.486], [8.406, 3.555, 0.187], [1.776, 1.325, 1.229], [5.616, 5.732, 9.77], [7.057, 7.132, 5.701], [5.379, 1.648, 4.296], [4.822, 8.582, 9.407], [3.813, 5.965, 0.716], [10.406, 4.729, 7.313], [1.115, 0.667, 9.792], [4.392, 0.935, 1.26], [3.24, 7.749, 2.385], [0.115, 6.692, 8.688], [7.242, 8.758, 3.003], [3.758, 3.263, 4.825], [7.009, 0.358, 2.969], [2.63, 9.465, 9.404], [8.52, 5.126, 5.032], [0.4, 6.749, 6.008], [2.885, 5.347, 8.199], [4.075, 5.296, 3.168], [2.849, 10.302, 2.38], [6.533, 0.805, 10.716], [2.271, 2.916, 8.899], [8.263, 6.24, 0.216], [4.3, 10.728, 10.369], [0.333, 9.342, 6.228], [5.882, 10.019, 1.137], [3.116, 1.467, 3.481], [9.129, 8.806, 11.227], [10.646, 4.752, 3.315], [9.552, 9.894, 2.774], [9.32, 7.241, 7.13], [6.113, 4.668, 0.788], [2.53, 7.775, 6.944], [0.772, 8.766, 2.213], [5.253, 10.475, 3.813], [1.561, 5.165, 10.353], [9.127, 2.686, 6.455], [7.764, 9.433, 6.643], [5.848, 4.857, 5.063], [10.916, 6.895, 0.087], [10.828, 2.419, 11.175], [10.28, 4.776, 10.124], [7.633, 0.385, 8.196], [8.129, 4.868, 2.449], [2.008, 8.559, 4.494], [7.045, 5.233, 7.428], [10.476, 1.137, 4.747], [8.677, 2.826, 3.926], [4.905, 6.694, 7.389]], "Si": [[1.57, 10.575, 8.925], [3.372, 6.394, 7.072], [6.387, 10.069, 2.667], [6.125, 6.251, 8.337], [9.427, 7.323, 0.595], [2.996, 0.658, 2.084], [4.884, 5.11, 11.075], [9.69, 3.334, 10.478], [8.341, 8.025, 6.096], [7.719, 4.844, 0.897], [2.661, 4.365, 9.458], [10.664, 6.326, 7.253], [4.274, 4.783, 4.683], [0.472, 2.288, 1.288], [9.044, 1.81, 5.121], [9.067, 4.392, 3.666], [5.309, 0.046, 0.258], [3.117, 6.149, 2.185], [11.04, 10.049, 2.152], [8.318, 10.932, 6.889], [2.239, 8.886, 2.921], [1.404, 1.65, 8.483], [8.836, 8.521, 3.21], [7.123, 5.511, 5.791], [7.527, 11.161, 9.75], [0.153, 5.923, 10.113], [10.072, 3.172, 7.636], [1.328, 8.105, 5.886]]}}, "run_times": ["melt and quench on the learned potential PET-MAD-S 1.6 (with VASP's single points, to correct its pressure), 6 runs (101 to 104 atoms): 4,327 to 7,493 s each on 4 vCPUs (AMD EPYC, Intel Xeon).", "r²SCAN+rVV10 relaxation in VASP, 6 runs (101 to 104 atoms): 330 to 610 s each on 16 vCPUs (AMD EPYC, Intel Xeon).", "r²SCAN response to a field in VASP, 4 runs (101 to 104 atoms): 1,139 to 2,018 s each on 16 vCPUs (AMD EPYC).", "r²SCAN response to a field in VASP (again, by damped steps, as the Born charges had missed their sum rule), 2 runs (101 to 104 atoms): 1,521 to 1,716 s each on 16 vCPUs (AMD EPYC, Intel Xeon).", "r²SCAN+rVV10 force constants in VASP, 4 runs (101 to 104 atoms): 496 to 1,192 s each on 16 vCPUs (AMD EPYC).", "r²SCAN+rVV10 elastic constants in VASP, 6 runs (101 to 104 atoms): 534 to 1,659 s each on 16 vCPUs (AMD EPYC, Intel Xeon).", "HSE06 levels in VASP, 4 runs (101 to 104 atoms): 151 to 190 s each on 16 vCPUs (AMD EPYC, Intel Xeon).", "r²SCAN optical spectrum in VASP, 4 runs (101 to 104 atoms): 597 to 761 s each on 16 vCPUs (AMD EPYC)."]}